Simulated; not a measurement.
{"formula": "ZnV2O4", "space_group": "I4_1/a", "property": "magnetic ordering temperature, exchange couplings and magnons", "method": {"name": "r²SCAN linear response, with a classical Monte Carlo", "program": "The DFT code and UppASD 6.0.2"}, "notes": ["The spins are turned slightly, with all the electrons free to relax, and the energy is mapped on E = −Σ J e·e over pairs of unit vectors, so a positive J favours parallel spins.", "The magnons are from linear spin-wave theory without anisotropy.", "The response leaves out the U with which the crystal was relaxed.", "The Curie–Weiss temperature is much rougher than an ordering temperature, and can have the wrong sign where couplings compete.", "A coupling's neighbours are the number of such pairs that an atom of its first site has, on average.", "With the same couplings, quantum spins S would have mean-field and Curie–Weiss temperatures (S + 1)/S times as large as these classical ones.", "The remaining notes are on the crystal's structure and ground state.", "In our tests on oxides, the gap in r²SCAN with a U missed measured ones by 0.5 eV on average, and was about as often too wide as too narrow.", "r²SCAN+U can choose the wrong magnetic order, or give one to a crystal that really has none.", "With a U, an order of the d orbitals can distort a crystal far more than it really does."], "caution": "Some of these results are doubtful; see the notes after them.", "values": {"neel_temperature_K": 64, "mean_field_temperature_K": 191, "curie_weiss_temperature_K": -42, "model_keeps_the_order": true, "magnon_bandwidth_meV": 84, "fastest_magnon_speed_km_per_s": 15, "slowest_magnon_speed_km_per_s": 10, "mean_spins_with_what_they_induce_μB": {"V": 1.89}, "chief_couplings": [{"pair": "V–V", "distance_Å": 2.96, "neighbours": 2, "spins": "parallel", "J_meV": 11.4}, {"pair": "V–V", "distance_Å": 2.98, "neighbours": 2, "spins": "opposed", "J_meV": -21.6}, {"pair": "V–V", "distance_Å": 2.98, "neighbours": 2, "spins": "opposed", "J_meV": 8.3}, {"pair": "V–V", "distance_Å": 5.11, "neighbours": 2, "spins": "parallel", "J_meV": -0.5}, {"pair": "V–V", "distance_Å": 5.16, "neighbours": 2, "spins": "opposed", "J_meV": -0.22}, {"pair": "V–V", "distance_Å": 5.16, "neighbours": 4, "spins": "half opposed", "J_meV": 0.2}, {"pair": "V–V", "distance_Å": 5.16, "neighbours": 2, "spins": "parallel", "J_meV": -0.11}, {"pair": "V–V", "distance_Å": 5.93, "neighbours": 2, "spins": "opposed", "J_meV": -2.8}, {"pair": "V–V", "distance_Å": 5.93, "neighbours": 6, "spins": "opposed", "J_meV": -0.2}, {"pair": "V–V", "distance_Å": 5.98, "neighbours": 2, "spins": "parallel", "J_meV": 0.9}, {"pair": "V–V", "distance_Å": 5.98, "neighbours": 2, "spins": "parallel", "J_meV": -0.2}]}, "measured": ["The measured magnetic order is antiferromagnetic, in the slightly tetragonal phase below 51 K, at 1.8 K, by neutron diffraction, on a powder (Reehuis et al., The European Physical Journal B, 2003).", "The measured Néel temperature is 40 ± 2 K, in the slightly tetragonal phase below 51 K, by magnetic susceptibility, on a polycrystal (Reehuis et al., The European Physical Journal B, 2003).", "A real order can be non-collinear, or repeat over a longer distance than any of the few arrangements that are calculated.", "Measured on ZnV2O4 (spinel, Fd-3m): Curie-Weiss temperature -600 K.", "Measured on ZnV2O4 (spinel, Fd-3m): Curie-Weiss temperature -850 K (approximate, Curie-Weiss fit).", "Measured on ZnV2O4 (spinel): Néel temperature 40 K (collinear order).", "Measured on ZnV2O4 (spinel, Fd-3m): Néel temperature 40 K."], "structure": {"origin_choice": 2, "cell": {"a": 5.976, "c": 8.332}, "sites": [["Zn", "4a", 0, 0.25, 0.125], ["V", "8d", 0, 0, 0.5], ["O", "16f", 0.0077, 0.0194, 0.7397]], "relaxed_in": "r²SCAN+U (U = 1 eV on V)", "starting_structure": "a measured one from the Crystallography Open Database"}, "ground_state": {"method": "r²SCAN+U", "program": "dft", "energy_above_hull_meV_per_atom": 0, "magnetic_order": "antiferromagnetic"}, "notes_on_the_results": {"notes": ["In this calculation it is an insulator.", "All of one atom's couplings add up to: V +56.0 meV. In such a sum each counts as positive where it favours this order. The model fades them out between 7 and 14 Å, and each sum is of the faded ones, though the chief couplings are given whole. Pairs that the crystal's symmetry relates have different couplings in this order, which no Heisenberg model on a rigid lattice would give. The couplings are therefore averaged for all but the magnons, and then add up to: V +49.4 meV. In the model, parallel spins lie 30 meV per spin above this order, with the structure held.", "In the model this order is stable against every small turn, so no spiral, canting or other order lies lower.", "Couplings that oppose this order cancel 32% of those that favour it. The Monte Carlo's figure is sensitive to errors in that share.", "The response is on a k-mesh of 108 points, with a smearing of 0.05 eV.", "The remaining notes are on the crystal's structure and ground state.", "The crystal's relaxation began in space group Fd-3m with 14 atoms in the primitive cell, and didn't keep that symmetry."]}, "run_times": {"this_property": ["r²SCAN single point (28 atoms, 64 k-points, spin-polarised, light settings): 29 s on 16 vCPUs (AMD EPYC).", "r²SCAN single point with exchange couplings (28 atoms, 108 k-points, spin-polarised): 13 min on 16 vCPUs (Intel Xeon).", "UppASD, classical Heisenberg Monte Carlo temperature scan with the model's ground state and spin waves (8 spins and 1,224 couplings per cell, supercells of some thousands of spins): 3.3 min on 2 vCPUs (AMD EPYC).", "Together these used 3.7 vCPU-hours."]}}